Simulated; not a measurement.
{"formula": "Am(BF4)2", "space_group": "C2/m", "property": "effective masses", "method": {"name": "r²SCAN without spin–orbit coupling or phonons, as the bare bands' conductivity masses, averaged over each edge's carriers at 300 K", "program": "The DFT code and BoltzTraP2 26.3.1"}, "notes": ["A carrier's mass is the harmonic mean over directions.", "The distance to the next band is the least at one k-point, among the states within 0.1 eV of the edge.", "A density-of-states mass is that of one band with both spins which would hold as many carriers.", "The moments are held in their order, which a real crystal may have lost at 300 K. Another order, even of nearly the same energy, can halve or double a heavy mass.", "Values are capped at 50 mₑ. A heavier mass is only rough, and the interpolation's noise can make it far too light.", "In reality an actinide's 5f bands are much changed by spin–orbit coupling and by correlation, which are left out, so the figures for any edge that is made of them are only a rough guide.", "Coordinates of k are in the reciprocal axes of the conventional cell.", "The remaining notes are on the crystal's structure and ground state.", "Nearly all the compounds of Am from which the hull is built are copies of like elements' compounds, so a missing competing phase is likelier than usual.", "A partly filled 5f shell has several states in r²SCAN, and a calculation can end in one that is up to 0.1 eV per atom above the lowest, with another gap and another ranking of the magnetic orders. In our tests against measurement, r²SCAN bound trivalent americium too weakly, by about 0.8 eV for each Am atom, and tetravalent by 0.4. So it can make americium divalent where it really isn't.", "The ground state's moments on americium are the spins alone, without the orbital moments that spin–orbit coupling brings. In trivalent americium, the usual kind, the orbital moment cancels the spin, so americium may really have no moment.", "r²SCAN puts the filled 5f levels of americium too high and the empty ones too low, so the real gap may be much wider than r²SCAN's, as it was by 1.5 to 2 eV in our tests of three dioxides.", "With spin–orbit coupling a gap in r²SCAN is usually too narrow, so it needn't be nearer the real one than the gap without.", "r²SCAN can choose the wrong magnetic order, or give one to a crystal that really has none."], "caution": "Some of these results are doubtful; see the notes after them.", "structure": {"cell": {"a": 12.157, "b": 4.922, "c": 4.672, "beta": 111.87}, "sites": [["Am", "2a", 0, 0, 0], ["B", "4i", 0.3474, 0, 0.4011], ["F", "4i", 0.225, 0, 0.3172], ["F", "4i", 0.4031, 0, 0.7274], ["F", "8j", 0.1165, 0.2668, 0.7106]], "relaxed_in": "r²SCAN", "starting_structure": "a guess, made by putting other elements into another crystal's structure, with its cell estimated from like compounds, by learned potentials and a fit to DFT's volumes"}, "values": {"electron_mass_mₑ": 0.72, "electron_masses_by_direction_mₑ": {"at 2° from c": 0.58, "along b": 0.77, "at 2° from the normal to the bc plane": 0.85}, "electron_density_of_states_mass_mₑ": 0.45, "effective_density_of_conduction_states_at_300_K_per_cm3": 7.5e+18, "conduction_bottom_at": "Γ", "distance_to_the_next_conduction_band_of_its_spin_eV": 1.25, "distance_to_the_conduction_bottom_of_the_other_spin_eV": 0.75, "hole_mass_mₑ": "over 50", "hole_masses_by_direction_mₑ": {"along b": "over 50", "at 7° from c": "over 50", "at 7° from the normal to the bc plane": "over 50"}, "hole_density_of_states_mass_mₑ": 38, "effective_density_of_valence_states_at_300_K_per_cm3": 5.9e+21, "valence_top_at": "zone-boundary point k = (0.5, 0.5, 0)", "distance_to_the_next_valence_band_of_its_spin_eV": 0.0, "distance_to_the_valence_top_of_the_other_spin_eV": "over 3"}, "ground_state": {"method": "r²SCAN", "program": "dft", "energy_above_hull_meV_per_atom": 0, "magnetic_order": "ferromagnetic", "kind_of_order_is_decided_in_this_method": false}, "notes_on_the_results": {"notes": ["Spin–orbit coupling, which is left out, takes much of r²SCAN's gap, so the real masses may be far from these, and even several times lighter.", "Holes, whose edge lies at the zone-boundary point k = (0.5, 0.5, 0): 110 mₑ along b, 200 at 7° from c and 340 at 7° from the normal to the bc plane, with a harmonic mean of 170. Their density-of-states mass, that of one band with both spins which would hold as many carriers as all their valleys do, is 38.1 mₑ. At the edge's own wavevector, the next band of its spin lies 0.02 eV lower. Among the states within 0.1 eV of the edge, that vertical distance falls to zero. The other spin's edge lies about 6.63 eV lower.", "The gap of these bands, 1.65 eV, is well under HSE06's, 3.34, so their edges may be other states than the real ones, or have other shapes.", "The remaining notes are on the crystal's structure and ground state.", "The magnetic order is undecided, since the lowest states are too close to rank with confidence.", "The gap depends on the order: in r²SCAN and on the same k-points, another state, with opposed spins and no net moment, has a gap that is 0.19 eV wider."], "on_the_method": {"known_error": "We have no test on magnets or on bands as narrow as its holes', whose masses depend strongly on the functional, and whose real carriers often hop as small polarons."}}, "run_times": {"this_property": ["r²SCAN single point with band energies, 6 runs (11 atoms, 300 k-points, spin-polarised): from 12 s (bands at 1 k-point) to 38 s (bands at 138 k-points) on 16 vCPUs, summing to 2.3 min.", "BoltzTraP2, band interpolation and Boltzmann transport (11 atoms, 8 bands, 394 irreducible k-points): 8 s on 4 vCPUs (AMD EPYC).", "Together these used 37 vCPU-minutes."]}}